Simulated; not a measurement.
{"formula": "SrErCuS3", "space_group": "Cmcm", "property": "band gap under pressure", "method": {"name": "r²SCAN, from cells of slightly less and more volume with the shape and atoms relaxed, at 0 K", "program": "our DFT code", "known_error": "In our tests of r²SCAN on nine mostly stiff crystals without moments, the gap's dE/d ln V was on average 1.0 eV from the measured one and its dE/dP 7 meV per GPa, though a soft crystal's error per GPa can be many times that; none of those tests used our PAW files with 4f in the core."}, "notes": ["With 4f held in the core, the band edges are those of the other electrons, and the real crystal may have a 4f level between them.", "The remaining notes are on the crystal's structure and ground state.", "Er is calculated as trivalent, with its 4f electrons held in the core, so their moment and levels are left out. Its PAW file is pslibrary's, regenerated with an added f projector that was set by agreement with VASP.", "r²SCAN puts Cu's and Ag's filled d levels too high, so such a compound's gap is typically 0.6 to 1.1 eV too narrow, and can close."], "caution": "Some of these results are doubtful; see the notes after them.", "structure": {"cell": {"a": 3.91, "b": 12.998, "c": 10.105}, "sites": [["Sr", "4c", 0, 0.2517, 0.25], ["Er", "4a", 0, 0, 0], ["Cu", "4c", 0, 0.5277, 0.25], ["S", "4c", 0, 0.9249, 0.25], ["S", "8f", 0, 0.3646, 0.5675]], "relaxed_in": "r²SCAN", "starting_structure": "a measured one from the Crystallography Open Database"}, "values": {"gap_slope_with_pressure_meV_per_GPa": -15.4, "gap_slope_with_log_volume_eV": 0.95, "least_direct_gap_slope_with_log_volume_eV": 0.05, "hydrostatic_bulk_modulus_GPa": 61.7}, "ground_state": {"method": "r²SCAN", "program": "our DFT code", "energy_above_hull_meV_per_atom": 0, "band_gap_eV": 1.55, "magnetic_order_without_4f_moments": "none"}, "notes_on_the_results": {"notes": ["With 2% less and more volume (steps of 0.02 in ln V), and the shape and atoms relaxed, the pressure changes by +1.29 and −1.18 GPa, which is a bulk modulus of 61.7 GPa. Each 1% of volume changes a by 0.25%, b by 0.41% and c by 0.34%.", "The r²SCAN gap changes by −20 meV when squeezed and by +18 meV when stretched, so dE/d ln V is 0.95 eV and dE/dP is −15.4 meV per GPa.", "The least direct gap changes by −1 meV when squeezed and by 0 meV when stretched, so its dE/d ln V is 0.05 eV and its dE/dP is −0.7 meV per GPa.", "A slope of under 1 eV in the volume is within the method's error, so even its sign is unsure."]}, "run_times": {"this_property": ["Our DFT code, r²SCAN relaxation in a fixed cell, 6 runs (12 atoms, 180 k-points): from 9 s (1 step) to 13 s (4 steps) on 16 vCPUs (AMD EPYC), summing to 69 s.", "Our DFT code, r²SCAN single point with band energies, 3 runs (12 atoms, 48 k-points): from 18 s (bands at 28 k-points) to 20 s (bands at 31 k-points) on 4 vCPUs (AMD EPYC), summing to 58 s.", "Together these used 22 vCPU-minutes."]}}